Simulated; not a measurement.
{"material": "amorphous La₅₃Si₂₆Al₂₁ oxide", "family": "amorphous high-κ oxides", "design": {"base": "La", "second": "Si", "second_percent": 26, "third": "Al", "third_percent": 21, "fourth": null, "fourth_percent": 0, "nitrogen": 0}, "nominal_atomic_percent": {"Al": 7.98, "La": 20.15, "O": 61.98, "Si": 9.89}, "method": "One cell of this glass, which learned potentials quenched from the melt and DFT then relaxed. One cell's values scatter about the glass's. Springs kept the hot anions from pairing. So fast a quench leaves more disorder than a real glass has, and the composition may really crystallise or unmix. VASP then calculated the cells in r²SCAN+rVV10 at one k-point, without spin. A learned potential proposes how the ions follow a strain or a field, and directions in which it slides are pinned. That can leave one cell's modulus a fifth too high. The moduli are Voigt's averages, an upper bound. Neighbours are counted within 1.32 times the cation's usual distance to its three nearest anions, and their means are over the cations. The mean bond length averages each kind of bond's median. The formation energy is from the elements' crystals and molecules, with no correction. The electrons' responses are plain r²SCAN's. The spectrum is of independent electrons on a finer mesh, with the empty bands raised by HSE06's shift. Tauc's line is fitted where α is 30,000 to 200,000 per cm, and no gap is given where it ends well below the cells' lowest transitions. The index is at 633 nm, from ε∞ in a finite field, with that spectrum's dispersion.", "check_against_measurements": {"summary": "Against measurements on dense films and bulk glasses of oxides and oxynitrides, this method's mean error, and its root-mean-square error in a change, were: density 1% low and 5% (45 cases); Young's modulus 18% low and 21% (29 cases); index 1% high and 3% (34 cases); dielectric constant κ 3% low and 37% (76 cases); Tauc gap 13% low and 23% (31 cases, and 1 with no value). Over amorphous materials of all sorts, they were 1% high and 2% for 50 bond lengths, and 1% high and 13% for 53 coordination numbers. No formation energy or thermal conductivity was compared.", "properties": {"density": {"bar": "met", "least_change_taken_as_resolved": "12%"}, "Young's modulus": {"bar": "missed, with an error in a change of 21% (23% among films), against a bar of 11% and 64% for predicting no change", "least_change_taken_as_resolved": "26%"}, "refractive index": {"bar": "missed, with an error in a change of 4.1% among films, against a bar of 3.5% and 19% for predicting no change", "least_change_taken_as_resolved": "7%"}, "dielectric constant κ": {"bar": "missed, with an error in a change of 37% (45% among films), against a bar of 15% and 90% for predicting no change", "least_change_taken_as_resolved": "57%"}, "Tauc gap": {"bar": "missed, with an error in a change of 23%, against a bar of 9% and 39% for predicting no change", "least_change_taken_as_resolved": "26%"}, "mean bond length": {"bar": "missed, with an error in a change of 2.7% among films, against a bar of 2% and 22% for predicting no change", "least_change_taken_as_resolved": "4%"}, "mean coordination number": {"bar": "missed, with an error in a change of 13% (15% among films), against a bar of 10% and 69% for predicting no change", "least_change_taken_as_resolved": "17%"}}}, "atoms_in_the_cell": {"Al": 8, "La": 20, "O": 62, "Si": 10}, "density_g_per_cm3": 4.917, "youngs_modulus_gpa": 80.592, "mean_coordination": 5.868, "mean_bond_length_angstrom": 2.25, "formation_energy_ev_per_atom": -3.479, "bulk_modulus_gpa": 71.191, "shear_modulus_gpa": 30.729, "failures": [], "structure_from_the_learned_potential": {"cubic_cell_side_angstrom": 11.323, "positions_angstrom": {"Al": [[7.743, 0.47, 10.973], [4.194, 3.819, 6.862], [0.051, 3.989, 0.668], [9.565, 4.703, 3.163], [0.237, 3.466, 5.294], [9.036, 10.48, 9.074], [8.267, 10.356, 3.81], [2.613, 6.341, 0.238]], "La": [[6.551, 4.744, 4.351], [4.0, 8.31, 3.727], [10.272, 2.171, 8.304], [2.979, 7.429, 7.554], [9.617, 1.686, 2.419], [1.76, 0.423, 3.14], [3.232, 10.968, 7.102], [4.98, 5.098, 9.545], [0.333, 8.824, 1.451], [7.277, 8.103, 1.063], [6.245, 8.885, 9.069], [3.585, 9.765, 11.11], [9.61, 5.973, 7.236], [4.479, 2.346, 0.936], [1.139, 4.874, 8.868], [1.903, 5.099, 3.133], [6.612, 2.124, 8.122], [0.764, 8.477, 5.301], [8.335, 4.07, 10.795], [0.881, 0.982, 11.089]], "O": [[5.814, 4.063, 2.163], [5.468, 9.72, 2.188], [3.204, 9.087, 5.826], [7.282, 10.775, 5.132], [5.485, 8.386, 11.082], [8.251, 0.82, 9.263], [3.107, 2.888, 2.968], [7.444, 6.136, 6.213], [1.237, 5.302, 0.711], [3.158, 1.116, 5.01], [5.788, 4.134, 7.476], [8.182, 9.894, 7.646], [3.201, 4.965, 7.655], [10.974, 3.361, 10.405], [10.261, 8.7, 9.219], [5.856, 11.042, 7.348], [5.035, 6.596, 5.351], [10.888, 3.942, 6.821], [2.558, 7.857, 1.074], [9.849, 4.415, 1.457], [3.026, 0.607, 9.53], [8.522, 3.683, 8.543], [0.646, 10.907, 5.544], [8.062, 7.28, 9.598], [9.81, 11.108, 4.082], [7.703, 11.121, 2.323], [2.318, 6.848, 4.304], [1.398, 2.337, 8.464], [6.384, 8.642, 6.348], [8.638, 6.145, 3.52], [0.516, 2.55, 1.566], [1.134, 9.689, 10.537], [8.171, 10.074, 10.618], [6.076, 0.254, 0.311], [11.246, 11.164, 1.527], [10.838, 7.629, 3.28], [5.326, 1.083, 2.654], [8.55, 1.812, 0.425], [3.197, 3.25, 10.142], [11.091, 4.62, 4.033], [2.799, 6.404, 9.846], [3.997, 5.361, 0.844], [9.719, 7.693, 5.546], [2.006, 3.547, 5.178], [6.148, 3.083, 10.21], [6.572, 5.737, 0.24], [10.338, 6.056, 9.625], [9.679, 7.733, 0.359], [11.176, 1.871, 4.596], [8.382, 8.676, 3.377], [1.231, 9.404, 7.857], [10.76, 11.071, 9.141], [9.703, 0.85, 6.547], [5.471, 6.904, 7.97], [1.832, 9.509, 3.247], [8.477, 3.451, 3.706], [3.948, 2.224, 7.705], [2.813, 0.487, 0.986], [3.942, 9.295, 8.807], [5.694, 6.657, 2.556], [0.694, 6.609, 7.262], [4.549, 3.453, 5.169]], "Si": [[0.325, 9.652, 9.135], [10.648, 0.469, 5.333], [3.265, 2.645, 4.56], [6.117, 7.013, 6.463], [5.519, 5.486, 1.456], [6.08, 11.198, 1.966], [6.982, 10.171, 6.56], [9.379, 7.524, 3.979], [9.589, 7.412, 10.106], [2.917, 2.133, 8.995]]}}, "structure_relaxed_by_dft": {"cubic_cell_side_angstrom": 11.295, "positions_angstrom": {"Al": [[7.708, 0.455, 10.953], [4.197, 3.822, 6.831], [0.053, 3.967, 0.669], [9.538, 4.687, 3.168], [0.237, 3.467, 5.301], [9.013, 10.441, 9.053], [8.252, 10.338, 3.796], [2.62, 6.308, 0.243]], "La": [[6.545, 4.71, 4.343], [3.986, 8.285, 3.698], [10.231, 2.161, 8.29], [2.992, 7.408, 7.515], [9.6, 1.673, 2.406], [1.739, 0.46, 3.121], [3.21, 10.949, 7.066], [4.964, 5.103, 9.52], [0.349, 8.801, 1.454], [7.261, 8.092, 1.076], [6.24, 8.862, 9.034], [3.575, 9.73, 11.081], [9.58, 5.971, 7.229], [4.467, 2.353, 0.923], [1.141, 4.857, 8.855], [1.872, 5.099, 3.128], [6.582, 2.126, 8.116], [0.755, 8.484, 5.289], [8.307, 4.061, 10.783], [0.88, 0.979, 11.05]], "O": [[5.833, 4.04, 2.144], [5.448, 9.696, 2.196], [3.21, 9.075, 5.798], [7.265, 10.775, 5.11], [5.473, 8.365, 11.048], [8.217, 0.803, 9.247], [3.093, 2.905, 2.951], [7.439, 6.126, 6.184], [1.233, 5.283, 0.703], [3.161, 1.112, 4.988], [5.796, 4.134, 7.429], [8.169, 9.864, 7.618], [3.208, 4.956, 7.644], [10.954, 3.328, 10.385], [10.228, 8.68, 9.198], [5.84, 11.032, 7.335], [5.011, 6.572, 5.338], [10.854, 3.939, 6.828], [2.573, 7.808, 1.111], [9.826, 4.39, 1.465], [3.019, 0.6, 9.503], [8.486, 3.675, 8.542], [0.666, 10.896, 5.552], [8.052, 7.241, 9.537], [9.811, 11.062, 4.07], [7.683, 11.097, 2.31], [2.29, 6.838, 4.299], [1.379, 2.31, 8.419], [6.366, 8.63, 6.311], [8.603, 6.125, 3.508], [0.519, 2.536, 1.583], [1.134, 9.643, 10.51], [8.135, 10.032, 10.597], [6.038, 0.258, 0.312], [11.202, 11.134, 1.511], [10.809, 7.603, 3.263], [5.296, 1.092, 2.663], [8.523, 1.803, 0.419], [3.15, 3.244, 10.118], [11.054, 4.622, 4.05], [2.795, 6.401, 9.822], [4.007, 5.314, 0.812], [9.694, 7.679, 5.536], [2.005, 3.538, 5.183], [6.102, 3.08, 10.2], [6.583, 5.731, 0.233], [10.334, 6.03, 9.62], [9.647, 7.709, 0.369], [11.142, 1.877, 4.598], [8.352, 8.658, 3.37], [1.231, 9.383, 7.824], [10.735, 11.047, 9.123], [9.668, 0.822, 6.546], [5.476, 6.889, 7.948], [1.834, 9.512, 3.223], [8.465, 3.43, 3.73], [3.941, 2.234, 7.681], [2.797, 0.481, 0.98], [3.942, 9.278, 8.785], [5.668, 6.641, 2.547], [0.71, 6.6, 7.255], [4.553, 3.446, 5.143]], "Si": [[0.324, 9.623, 9.104], [10.625, 0.468, 5.33], [3.263, 2.646, 4.543], [6.108, 7.0, 6.432], [5.521, 5.464, 1.447], [6.053, 11.181, 1.972], [6.966, 10.16, 6.536], [9.348, 7.504, 3.968], [9.567, 7.385, 10.084], [2.901, 2.126, 8.961]]}}, "run_times": ["melt and quench on the learned potential PET-MAD-S 1.6 (with VASP's single points, to correct its pressure), 6 runs (97 to 100 atoms): 5,161 to 6,052 s each on 4 vCPUs (AMD EPYC).", "r²SCAN+rVV10 relaxation in VASP, 6 runs (97 to 100 atoms): 494 to 1,225 s each on 16 vCPUs (AMD EPYC).", "r²SCAN response to a field in VASP, 4 runs (100 atoms): 1,219 to 2,667 s each on 16 vCPUs (AMD EPYC, Intel Xeon).", "r²SCAN+rVV10 force constants in VASP, 4 runs (100 atoms): 1,129 to 1,987 s each on 16 vCPUs (AMD EPYC).", "r²SCAN+rVV10 elastic constants in VASP, 6 runs (97 to 100 atoms): 1,597 to 2,985 s each on 16 vCPUs (AMD EPYC, Intel Xeon).", "HSE06 levels in VASP, 4 runs (100 atoms): 262 to 398 s each on 16 vCPUs (AMD EPYC, Intel Xeon).", "r²SCAN optical spectrum in VASP, 4 runs (100 atoms): 812 to 1,542 s each on 16 vCPUs (AMD EPYC, Intel Xeon).", "r²SCAN response to a field in VASP (again, by damped steps, as the Born charges had missed their sum rule), 2 runs (100 atoms): 1,663 to 4,048 s each on 16 vCPUs (AMD EPYC, Intel Xeon)."]}